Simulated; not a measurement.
{"formula": "TiIrGe", "space_group": "P-6m2", "property": "magnetic ground state among collinear orders", "method": {"name": "r²SCAN", "program": "dft", "known_error": "On metals with no moment on V to Ni or in an f shell in our tests, it told rightly whether a magnet has a net moment or is an antiferromagnet in 4 of 7, gave moments to 7 of 18 that have no magnetic order, and made weak magnets' moments several times too large. Its competing phases and elements may have used any of our builds. Put on one zero, their energies agreed within 0.13 meV per atom in nine of ten, but about one magnetic run in fifty ended in another state."}, "notes": ["The moments are spins alone, and a site's is that within a sphere whose radius is about 0.4 of its atom's shortest bond.", "The values with spin–orbit coupling rest on a further run, with no atom moved and the spins started along c. All the others leave it out."], "caution": "Some of these results are doubtful; see the notes after them.", "values": {"magnetic_order": "antiferromagnetic", "kind_of_order_is_decided_in_this_method": false, "net_moment_μB_per_formula_unit": 0.0, "site_moments_μB": {"Ti": [0.43, -0.43]}, "with_spin_orbit": {"sizes_of_spin_moments_μB": {"Ti": 0.42}}, "without_it_on_the_same_k_points": {"sizes_of_spin_moments_μB": {"Ti": 0.45}}, "list_of_orders": [{"order": "spins opposed in 2/3 of the Ti–Ti pairs at 4.25 Å and 1/3 at 7.36 Å", "energy_meV_per_magnetic_atom": -3.1}, {"order": "the ground state's order (spins opposed in 2/3 of the Ti–Ti pairs at 4.25 Å and 2/3 at 7.36 Å)", "energy_meV_per_magnetic_atom": -2.1}, {"order": "parallel spins (0.3 μB on Ti)", "energy_meV_per_magnetic_atom": 0}, {"order": "no moments", "energy_meV_per_magnetic_atom": 8.9}]}, "structure": {"cell": {"a": 4.248, "c": 2.887}, "sites": [["Ti", "1a", 0, 0, 0], ["Ir", "1d", "1/3", "2/3", 0.5], ["Ge", "1f", "2/3", "1/3", 0.5]], "relaxed_in": "r²SCAN", "starting_structure": "a calculated one from the Alexandria database"}, "ground_state": {"method": "r²SCAN", "program": "dft", "energy_above_hull_meV_per_atom": 26}, "notes_on_the_results": {"notes": ["By their coarse meshes of k-points, the list's energies can be several meV off.", "The crystal lies 26 meV per atom above another structure of this formula, one from the Materials Project in space group Pnma.", "The magnetic order is undecided, since the lowest states are too close to rank with confidence. One of them has a net moment of 0.5 μB per formula unit, and the values are for another. Spins are parallel out to 2.89 Å, and opposed in 2/3 of the Ti–Ti pairs at 4.25 Å and in 2/3 at 5.14 Å. The spins form alternating (100) layers, 3.7 Å apart. DFT often gives a metal weak moments that the real one lacks, so this one's may not be real.", "This is the lowest state found from seven collinear starts. The list's distances and energies, per Ti, are from rougher runs with fewer k-points, on the structure relaxed from parallel spins. With the two compared states relaxed and with the full k-points, this state lies 2.8 meV per Ti below parallel spins. The order that is lowest in the list ends 0.7 meV per Ti above this one."]}}